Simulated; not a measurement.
{"formula": "Y2Co4AlGe3", "space_group": "P-4m2", "property": "a calculation that gave no result", "of": {"calculation": "small strains"}, "method": {"name": "small strains, for the crystal as relaxed in r²SCAN", "program": "The DFT code for the ground state"}, "notes": ["The remaining notes are on the crystal's structure and ground state.", "r²SCAN puts the magnetic metals Cr, Fe and Co too low in energy beside many of their compounds, so one that has been made can seem unstable, most of all where that element is among its competing phases.", "r²SCAN can give a metal moments that are too large, or that the real one lacks, and can choose the wrong order."], "caution": "The crystal's structure or ground state is in some doubt; see the notes after the results.", "structure": {"cell": {"a": 3.969, "c": 10.007}, "sites": [["Y", "2g", 0, 0.5, 0.2516], ["Co", "1a", 0, 0, 0], ["Co", "1b", 0.5, 0.5, 0], ["Co", "2g", 0, 0.5, 0.6342], ["Al", "1c", 0.5, 0.5, 0.5], ["Ge", "1d", 0, 0, 0.5], ["Ge", "2g", 0, 0.5, 0.8687]], "relaxed_in": "r²SCAN", "starting_structure": "a guess, made by putting other elements into a known structure and scaling its cell"}, "ground_state": {"method": "r²SCAN", "program": "dft", "energy_above_hull_meV_per_atom": 106, "magnetic_order": "antiferromagnetic", "kind_of_order_is_decided_in_this_method": false}, "notes_on_the_results": {"notes": ["A strained cell's electrons did not reach self-consistency.", "The remaining notes are on the crystal's structure and ground state.", "The magnetic order is undecided, since the lowest states are too close to rank with confidence.", "In its magnetic order, a distortion strains the crystal by up to 0.5% and shifts atoms by up to 0.01 Å, which is averaged out in the structure that is given."]}, "run_times": {"this_calculation": ["r²SCAN relaxation in a fixed cell for the elastic constants, 8 runs (20 atoms, 360 k-points, spin-polarised): from 63 s (4 steps) to 4.5 min (5 steps) on 16 vCPUs, summing to 18 min.", "r²SCAN relaxation in a fixed cell for the elastic constants, with its SCF unconverged, 5 runs (20 atoms, 360 k-points, spin-polarised): from 9.4 min to 3.1 h (3 steps) on 16 vCPUs, summing to 7.5 h.", "r²SCAN relaxation in a fixed cell for the elastic constants, 5 runs (20 atoms, 360 k-points, spin-polarised): from 15 min (4 steps) to 1.8 h (6 steps) on 16 vCPUs, summing to 4.1 h.", "Together these used 190 vCPU-hours."]}}